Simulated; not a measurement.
{"film": "amorphous InGaZnO₄", "defect": "one F in place of an O", "series": "F atoms in place of O in amorphous InGaZnO₄, from site to site", "method": "Plane-wave PAW DFT in our DFT code, at the one k-point (¼, ¼, ¼) and at the film's own fixed lattice. r²SCAN found the structures, with the middle of a smooth cutoff at 330 eV in the searches and then at 540 eV. HSE06, DD-PBE0 and HISS are single points at those structures, at 510 eV. DD-PBE0 has 1/ε∞ = 0.276 of exact exchange, by the film's calculated ε∞, and HISS is a double range-separated hybrid. An even number of electrons was relaxed without spin, and then tested for a lower magnetic state in r²SCAN, but not in the hybrids. \"HSE06, relaxed\" is no single point, but has each structure converged again in HSE06. At each charge DFT relaxed starting structures about the site. Where a first round of those gave a form of the wanted sort, with an even number of electrons, a learned potential proposed more. The lowest form of that sort was taken, which needn't be the lowest in the cell. Where hops were searched, it then settled, step by step, into any lower minimum that it reaches with its charge kept, either over less than 0.2 eV or, if that minimum is no hop away, by a way no higher than its lowest hop. The film wasn't annealed about it. At +1 it's the ion F⁻ at the chosen O's site, or within 2.5 Å of it. At −1, r²SCAN searched for a form that traps two further electrons on metals, of which one lies within 4.2 Å of that site or of the ion. Where there is none, or the level (+1/−1) lies over the conduction edge, it's a shallow donor as far as this search shows, and any such trap is at most metastable. Its starts had the ion at or beside its site, so that form and level are for an ion that has had no time to diffuse away. Parting into a neutral vacancy and a distant ion is often lower, and is estimated apart, where both were calculated. That adds the vacancy's formation energy to that of the added ion that is its cell's lowest in r²SCAN, with no interaction or barrier. Charge 0 wasn't searched, since all three traps of one electron that we tested gave it to the band in a larger cell. A formation energy has the Fermi level at the same method's conduction edge, counts F from ½F₂ and O from ½O₂ at rest, and has Kumagai and Oba's correction for a charge's images. A level (q/q′) is the Fermi level at which those charges' lowest forms tie. Unless they say otherwise, levels are counted from the same method's conduction edge in the perfect cell, with its atoms at rest, so a positive one is in the band. The valence edge is that cell's highest filled level, and a level under it means that the holes would rather be in the band. Two charges' forms may lie at different places, and what is calculated from both then includes the energy of that move. The edges are from a 2×2×2 mesh through Γ. Electrons that spread over more than a quarter of the atoms are the band's, and give no value. Atoms' charges and spins, lengths and harmonic wavenumbers are r²SCAN's, the last with all but the defect's own atoms held. A free energy adds the ideal gases, those atoms' modes and an O₂'s spin states, less the chosen O's three modes for each O of the film that those atoms include or replace, and no other change in the film's vibrations or edges. To see whether the glass itself had relaxed, each of r²SCAN's forms was undone and relaxed, which can miss a gain. A form one hop away wasn't, and may include one. It's the end of a hop that was recorded, and others may end lower. In, Ga and Zn count as bonded to O, F or N within 2.65, 2.35 and 2.5 Å, and to Cl within 0.35 more. Two anions are bonded within 2.1 Å, or 2.3 with Cl. A metal's count of O leaves out an added O₂. Its bond to O is broken or made if it passes that length by 0.15 Å on both sides. Coordinates are in Å from the middle of the defect's anions, or from the O that has most of a lone hole, as are a form's distances to the chosen site and to other forms. The film's change leaves out any atom that is added or taken out, with its bonds.", "film's_making": "The film is modelled by 8 cubic, periodic and stoichiometric cells of 168 atoms, with no surface and no hydrogen of their own. A learned potential cooled each from a melt, at 10 K/ps from 1,900 to 700 K, at no pressure. r²SCAN relaxed the cells to zero pressure, though a cube keeps a shear stress of about 1 GPa, and aged them: it put a vacancy (neutral, and +2) or a proton at each O, or a hydride beside each metal atom, relaxed, undid that and relaxed again, and kept any form that was over 0.04 eV lower with no O–O or metal–metal bond. A wider search can still find lower ones. A sputtered or ALD film isn't made so, and its structure may differ.", "known_errors": "At 30 sites of ten such defects in three compositions, r²SCAN's search was repeated with up to twice the starts and other random shakes. Of their 55 forms, 51 kept their energy within 0.05 eV. The other four differed by 0.3 to 0.5 eV (20 to 35% of r²SCAN's mean gap), two each way, so a search can miss a lower form. The two that fell were among the five traps beside F or Cl, so the level (+1/−1) may well be too high, there by 0.15 eV. In cells four times as large, relaxed again in r²SCAN at the lower cutoff and with no new search, 55 formation energies moved by 0.13 eV, and 39 levels by 0.12 (root mean squares; both about 9% of that gap). Those of charged added O, of two holes and of two trapped electrons moved by up to 0.5. At the same structures, 16 r²SCAN levels differed in VASP by 0.04 eV, and 47 formation energies by 0.08 (root mean squares; 3 and 6% of that gap). From each method's conduction edge, 27 two-electron levels of added O, and of N, F or Cl in an O's place, lay on average 0.60 eV higher in r²SCAN than in the RPA with G₀W₀'s edge, and 0.42 higher in HSE06 (20 and 14% of G₀W₀'s gap). DD-PBE0's and HISS's differed from the RPA's by 2 and 4% of it (root mean squares).", "lab_check": "No energy or level of this defect in an amorphous film was compared with a measurement, so those and their trends with composition are unchecked. In crystals, the enthalpies of making ZnF₂ and GaF₃ from their metals' oxides and F₂, with O₂ given off, were compared with measured ones, at 298 K and with r²SCAN's harmonic modes. HSE06's were 2.5% off (0.05 eV for each F; a root mean square), within our bar of 0.2 eV, r²SCAN's and DD-PBE0's 3%, and HISS's 6%. In crystalline In₂O₃ and ZnO, r²SCAN's search found no form that traps further electrons. That agrees with measured films of In₂O₃ and (Mg,Zn)O, in which F is a shallow donor, though most of their F gives no carrier. HSE06's gap of amorphous InGaZnO₄ is 21% under measured ones, and DD-PBE0's and HISS's are 8 to 9% over.", "cell": {"atoms": "In24 Ga24 Zn24 O96", "side_Å": 12.85, "film's_density_g/cm³": 5.84}, "site": "cell 7, site 153 (InGaZn), an O that was chosen at random, apart from its cell's others", "that_O_in_the_perfect_film": {"its_metals_(and_how_many_O_each_has)": "Ga at 1.81 Å (4 O), Zn at 2.00 Å (4 O), In at 2.10 Å (5 O)", "Bader_charge_e": -1.3, "electron's_potential_energy_over_the_mean_at_O_eV": 0.12, "atoms_within_3.5_Å_of_it_xyz": "O 0.00 0.00 0.00; Ga -0.81 1.62 0.06; Zn -0.56 -1.16 -1.53; In -0.06 -1.52 1.45; Zn 1.83 1.62 0.79; O -1.02 -2.60 -0.11; O 0.64 2.70 -0.40; O 1.02 1.09 2.43; O 1.20 -1.75 -1.90; Zn 2.42 -0.34 -1.69; O -2.00 1.92 -1.29; O -2.13 -1.13 1.97; O -1.91 2.04 1.47; O 3.19 0.75 -0.24; O 1.88 -1.78 2.14; O -1.69 -0.37 -2.96; O 1.32 0.83 -3.07"}, "cell's_gap_eV": {"r²SCAN": 1.25, "HSE06": 2.35, "DD-PBE0": 3.3, "HISS": 3.25, "HSE06, relaxed": 2.42}, "calculated_static_permittivity_in_the_correction": 13.1, "charges": [{"charge": "+1", "starting_structures": "24", "it_is": "a fluoride ion", "its_anions": [{"atom": "F", "its_metals_(and_how_many_O_each_has)": "Ga at 1.87 Å (3 O), Zn at 2.18 Å (3 O), In at 2.29 Å (4 O)", "Bader_charge_e": -0.8}], "from_the_chosen_site_Å": 0.19, "film's_change": {"furthest_move": "O by 0.75 Å", "move_over_0.5_Å": "1 O and 1 Zn", "bonds_broken": "1 Zn–O", "bonds_made": "1 In–O and 1 Zn–O"}, "atoms_within_3.5_Å_xyz": "F 0.00 0.00 0.00; Ga -0.59 1.76 0.17; Zn -0.40 -1.32 -1.69; In 0.06 -1.82 1.39; O 1.42 -1.76 -1.50; O -0.95 -2.56 -0.24; O 1.22 1.13 2.23; O 0.88 2.66 -0.43; Zn 2.22 1.76 0.76; O -1.92 1.98 -1.06; O -1.93 -1.18 1.90; O -1.57 2.00 1.66; Zn 2.58 -0.31 -1.73; O -1.51 -0.47 -2.94; O 1.99 -1.84 2.08; Ga -2.72 -2.13 0.26", "its_own_atoms'_wavenumbers_cm⁻¹": [481, 244, 192], "formation_energy_eV": {"r²SCAN": -1.09, "HSE06": -0.85, "DD-PBE0": -0.47, "HISS": -0.5, "HSE06, relaxed": -0.79}, "of_which_the_images'_correction_in_r²SCAN_eV": 0.1, "to_add_for_a_free_energy_eV": {"against": "1 bar of F₂ and 0.2 bar of O₂", "100 °C": -0.06}}, {"charge": "−1", "starting_structures": "57, of which 36 shared their charge with a band, or had no bond to hold it", "it_is": "a fluoride ion, with two electrons trapped near it", "its_anions": [{"atom": "F", "its_metals_(and_how_many_O_each_has)": "Ga at 1.87 Å (3 O), Zn at 2.29 Å (2 O), In at 2.29 Å (5 O)", "Bader_charge_e": -0.8}], "trapped_electrons": {"of_the_highest_filled_level": "In with 5 O has 22% (and gains 0.70 e), Zn with 2 O has 16% (and gains 0.33 e)", "closest_of_those_metals": "In–Zn at 2.67 Å, against 3.41 in the perfect film"}, "from_the_chosen_site_Å": 0.59, "film's_change": {"furthest_move": "O by 1.92 Å", "move_over_0.5_Å": "18 O, 3 Zn, 2 Ga and 3 In", "bonds_broken": "7 In–O, 2 Ga–O and 5 Zn–O", "bonds_made": "4 In–O, 1 Ga–O and 5 Zn–O"}, "atoms_within_3.5_Å_xyz": "F 0.00 0.00 0.00; Ga -0.42 1.82 -0.04; Zn -0.05 -0.94 -2.09; In 0.71 -1.83 1.19; O 1.56 -1.67 -1.24; O -1.19 -1.33 2.24; O -1.43 2.02 -1.53; O 1.16 2.65 -0.40; O -1.47 2.13 1.39; O 1.49 1.19 2.41; Zn 2.40 1.76 0.87; O -3.03 -0.60 0.44; O -0.63 -3.05 0.25; Zn 2.96 -0.34 -1.48; Ga -2.30 -2.31 0.89; In -2.47 0.42 2.31; O 2.61 -1.40 1.77", "its_own_atoms'_wavenumbers_cm⁻¹": [468, 221, 159], "trapped_electrons'_Kohn–Sham_level_from_the_conduction_edge_eV": {"r²SCAN": -0.1, "HSE06": -0.63, "DD-PBE0": -1.45, "HISS": -1.07, "HSE06, relaxed": -0.77}, "formation_energy_eV": {"r²SCAN": 1.09, "HSE06": 0.79, "DD-PBE0": 0.38, "HISS": 0.37, "HSE06, relaxed": 0.76}, "of_which_the_images'_correction_in_r²SCAN_eV": 0.07, "to_add_for_a_free_energy_eV": {"against": "1 bar of F₂ and 0.2 bar of O₂"}}], "between_the_charges'_forms_in_r²SCAN_Å": {"+1 and −1": 0.4}, "levels_from_the_conduction_edge_eV": {"(+1/−1)": {"r²SCAN": 1.09, "HSE06": 0.82, "DD-PBE0": 0.42, "HISS": 0.44, "HSE06, relaxed": 0.78}}, "stablest_of_these_charges_at_the_conduction_edge,_before_any_hop": {"r²SCAN": "+1", "HSE06": "+1", "DD-PBE0": "+1", "HISS": "+1", "HSE06, relaxed": "+1"}, "those_methods_agree_on_it": true, "formation_energy_of_this_site's_bare_vacancy,_before_any_settling_elsewhere,_by_charge_eV": {"+2": {"r²SCAN": 3.18, "HSE06": 3.35, "DD-PBE0": 4.18, "HISS": 4.29, "HSE06, relaxed": 3.45}, "0": {"r²SCAN": 3.53, "HSE06": 3.34, "DD-PBE0": 3.4, "HISS": 3.78, "HSE06, relaxed": 3.36}}, "energy_of_filling_it_from_½F₂,_with_electrons_at_the_conduction_edge_eV": {"from charge 0 to +1": {"r²SCAN": -4.62, "HSE06": -4.19, "DD-PBE0": -3.87, "HISS": -4.28, "HSE06, relaxed": -4.15}, "from charge +2 to +1": {"r²SCAN": -4.27, "HSE06": -4.2, "DD-PBE0": -4.65, "HISS": -4.79, "HSE06, relaxed": -4.25}}, "if_it_parts_into_that_vacancy_and_a_distant_ion": {"added_ions_compared_in_this_cell": 4, "formation_energy_of_the_lowest_at_−1_eV": {"r²SCAN": -3.42, "HSE06": -3.5, "DD-PBE0": -3.97, "HISS": -4.26, "HSE06, relaxed": -3.51}, "its_sum_with_the_neutral_vacancy's_eV": {"r²SCAN": 0.11, "HSE06": -0.16, "DD-PBE0": -0.57, "HISS": -0.48, "HSE06, relaxed": -0.15}, "that_sum_over_the_searched_form_at_−1_eV": {"r²SCAN": -0.98, "HSE06": -0.95, "DD-PBE0": -0.95, "HISS": -0.86, "HSE06, relaxed": -0.91}, "level_(+1/−1)_with_that_sum,_from_the_conduction_edge_eV": {"r²SCAN": 0.6, "HSE06": 0.35, "DD-PBE0": -0.05, "HISS": 0.01, "HSE06, relaxed": 0.32}}, "notes": ["At charge +1, this is the form into which it settled while its hops were searched, 0.04 eV under the first search's lowest in r²SCAN. ", "At charge −1, in r²SCAN, the highest filled level lies over the conduction edge or within 0.3 eV of it, so in a larger cell the band may take its electrons.", "At charge −1, the film doesn't go back once the defect is undone, but in r²SCAN stays 0.91 eV over where it began.", "In r²SCAN, HSE06, DD-PBE0, HISS and relaxed HSE06 it's a shallow donor here, unless the ion can leave its site behind, and this form at −1 is at most metastable."], "note_on_the_runs": "A run of rough relaxations has up to four, with the time of all and the steps of the longest.", "run_times": ["rough r²SCAN relaxations of a search, in our DFT code, 34 runs (168 atoms): 70 to 2,298 s each on 4 vCPUs (AMD EPYC, Intel Xeon).", "relaxations with a learned potential, and not DFT (168 atoms): 7 s on one shared H100.", "r²SCAN relaxation and single point, in our DFT code, 5 runs (168 atoms): 205 to 450 s each on 8 vCPUs (AMD EPYC, AMD EPYC 9755, Intel Xeon).", "single points in HSE06, DD-PBE0, HISS, with the search for lower states, in our DFT code, 3 runs (168 atoms): 43 to 55 s each on one H100.", "HSE06 relaxation and single point, in our DFT code, 3 runs (168 atoms): 23 to 27 s each on one H100.", "r²SCAN force constants by finite differences, in our DFT code, 4 runs (168 atoms): 259 to 481 s each on 8 vCPUs (AMD EPYC, AMD EPYC 9755, Intel Xeon).", "the molecule F₂ in each method, with its modes, in our DFT code (2 atoms): 120 s on 8 vCPUs (AMD EPYC).", "the molecule O₂ in each method, in our DFT code (2 atoms): 231 s on 8 vCPUs (AMD EPYC).", "rough r²SCAN relaxations of a search, in our DFT code (168 atoms): 43 s on 8 vCPUs (AMD EPYC).", "r²SCAN relaxation and single point, in our DFT code (168 atoms): 13 s on one H200.", "single points in HSE06, DD-PBE0, HISS, with the search for lower states, in our DFT code (168 atoms): 38 s on one H200.", "HSE06 relaxation and single point, in our DFT code (168 atoms): 26 s on one H200.", "single points in r²SCAN, HSE06, DD-PBE0, HISS, with the search for lower states, in our DFT code (168 atoms): 134 s on one H200.", "single points in HSE06, with the search for lower states, in our DFT code (168 atoms): 43 s on one H200."]}